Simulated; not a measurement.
{"formula": "Sr2Ge", "space_group": "Fm-3m", "property": "large polarons", "method": {"name": "r²SCAN, by Fröhlich's model and Feynman's solution of it, from the band masses, the Born charges and the vibrations at Γ", "program": "dft", "known_error": "In our tests on six simple semiconductors and halides, the electrons' coupling lay within 20% of the value that follows from measurements in five (listed by Devreese, arXiv:cond-mat/0004497) and was half of it in CuCl (whose measured phonon we took from memory), and holes, edges of d or f bands and compounds of Pb, Bi or Po weren't tested."}, "notes": ["Masses are in electron masses, at the polar phonons' energy from each band edge, and α is the Fröhlich coupling. The model leaves out short-range forces, which can trap a carrier whatever its α."], "caution": "Some of these results are doubtful; see the notes after them.", "structure": {"cell": {"a": 7.646}, "sites": [["Sr", "8c", 0.25, 0.25, 0.25], ["Ge", "4a", 0, 0, 0]], "relaxed_in": "r²SCAN", "starting_structure": "a calculated one from the Alexandria database"}, "values": {"electron_frohlich_coupling": 0.86, "electron_polaron_binding_meV": 17, "electron_polaron_mass_m_e": 0.7, "hole_frohlich_coupling": 1.13, "hole_polaron_binding_meV": 23, "hole_polaron_mass_m_e": 1.5, "mean_longitudinal_polar_phonon_meV": 20}, "ground_state": {"method": "r²SCAN", "program": "dft", "energy_above_hull_meV_per_atom": 7, "magnetic_order": "none"}, "notes_on_the_results": {"notes": ["ε∞ is 9.62 and ε₀ is 16.2, and 1/ε∞ − 1/ε₀, as a mean over directions, is 0.0423. The longitudinal polar modes that screen most lie at about 20 meV.", "Electrons, at X: the conductivity mass is 0.60, and α uses ⟨√m⟩² = 0.61. Summed over the polar modes, α is 0.86, and with a mean phonon of 20 meV the length √(ħ/2mω) is 17.7 Å. The polaron is bound by 17.4 meV, and its mass is 0.70.", "Holes, at X: the conductivity mass is 1.2, and α uses ⟨√m⟩² = 1.1, over 2 bands. Summed over the polar modes, α is 1.13, and with a mean phonon of 20 meV the length √(ħ/2mω) is 13.4 Å. The polaron is bound by 23.0 meV, and its mass is 1.5. By direction and band, the masses run from about 0.27 to 3.5 or more, so one mass stands for them only roughly.", "With so narrow a calculated gap, ε∞ and a light band's mass can be far off, and the polarons' values with them.", "The remaining notes are on the crystal's structure and ground state.", "The crystal lies 7 meV per atom above another structure of this formula, a measured one (COD 1520914) in space group Pnma.", "At its size, the gap in r²SCAN is typically 20 to 40% too narrow, by our tests, and can be under half the real one."]}, "run_times": {"this_property": ["r²SCAN DFPT Γ-point phonons, permittivity and Born charges with their ground state (3 atoms, 7×7×7 k-mesh, further k-points of its own for the field's response): 58 s on 4 vCPUs (Intel Xeon).", "r²SCAN single point with band energies (3 atoms, 6×6×6 k-mesh, bands at 56 k-points): 6 s on 4 vCPUs (Intel Xeon).", "Together these used 4.3 vCPU-minutes."]}}